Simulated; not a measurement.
{"formula": "NiPt2Se4", "space_group": "Fd-3m", "property": "relaxed structure and formation energy", "method": {"name": "r²SCAN", "program": "dft", "known_error": "On compounds other than oxides and halides in our tests, it missed measured formation enthalpies by 0.06 eV per atom and volumes by 1.6% on average. Its competing phases and elements may have used any of our builds. Put on one zero, their energies agreed within 0.13 meV per atom in nine of ten, but about one magnetic run in fifty ended in another state."}, "notes": ["A learned potential took the relaxation's first steps, and DFT finished it. No distortion of lower symmetry was looked for, except any that an order of spins or orbitals brings, so the crystal may be unstable against one.", "The values with spin–orbit coupling rest on a further run, with no atom moved. All the others leave it out.", "The hull is built from a list of measured and predicted phases of these elements, in the same method. Most of those were relaxed by a learned potential and then loosely by DFT, which in a few left the potential's cell as it was.", "In our tests the cohesive energies of 22 transition metals missed by 0.4 eV per atom on average, and a compound carries its elements' errors in proportion.", "The states at the Fermi level are averaged over about 0.1 eV.", "The formation energy is relative to ferromagnetic fcc Ni, fcc Pt and trigonal Se.", "Our list of phases has no other structure of this formula, so none was compared."], "values": {"formation_energy_eV_per_atom": -0.373, "energy_above_hull_meV_per_atom": 36, "cohesive_energy_eV_per_atom": 4.1, "band_gap_eV": 0.0, "states_at_fermi_level_per_eV_per_atom": 0.25, "unenhanced_sommerfeld_coefficient_mJ_per_K2_per_mol_of_atoms": 0.58, "density_g_per_cm3": 9.23, "volume_Å3_per_atom": 19.65, "magnetic_order": "none", "formation_energy_with_spin_orbit_eV_per_atom": -0.364, "band_gap_with_spin_orbit_eV": 0.0, "states_at_fermi_level_with_spin_orbit_per_eV_per_atom": 0.24, "dimensions_of_bonding": 3, "is_polar": false, "nearest_neighbours_Å": {"Ni–Se": 2.33, "Pt–Se": 2.53}, "neighbours": {"Ni": "4 Se at 2.33 Å [NiSe₄ tetrahedron]", "Pt": "6 Se at 2.53 Å [PtSe₆ octahedron]", "Se": "1 Ni at 2.33 Å and 3 Pt at 2.53 Å"}, "shortest_distances_of_other_pairs_Å": {"Pt–Pt": 3.65}, "lowest_mixture_of_other_formulas": [{"formula": "PtSe2", "space_group": "P-3m1", "share_of_atoms": 0.5, "formation_energy_eV_per_atom": -0.458, "structure_is_from": "the Materials Project"}, {"formula": "NiSe", "space_group": "P6_3/mmc", "share_of_atoms": 0.286, "formation_energy_eV_per_atom": -0.348, "structure_is_from": "the Materials Project"}, {"formula": "Pt5Se4", "space_group": "P2_1/c", "share_of_atoms": 0.214, "formation_energy_eV_per_atom": -0.375, "structure_is_from": "the Materials Project"}], "energy_above_that_mixture_meV_per_atom": 36}, "structure": {"origin_choice": 2, "cell": {"a": 10.324}, "sites": [["Ni", "8a", 0.125, 0.125, 0.125], ["Pt", "16d", 0.5, 0.5, 0.5], ["Se", "32e", 0.2553, 0.2553, 0.2553]], "relaxed_in": "r²SCAN", "before_relaxation": {"source": "a calculated one from the Alexandria database", "space_group": "Fd-3m", "origin_choice": 2, "cell": {"a": 10.431}, "sites": [["Ni", "8a", 0.125, 0.125, 0.125], ["Pt", "16d", 0.5, 0.5, 0.5], ["Se", "32e", 0.2558, 0.2558, 0.2558]]}}, "notes_on_the_results": {"notes": ["Through its 4 Se, Ni shares corners with 12 Pt. Through its 6 Se, Pt shares edges with 6 Pt, and corners with 6 Ni.", "No lower state came from starting with parallel or opposed spins.", "It has no gap, as the valence and conduction bands overlap, by at least 0.27 eV.", "With spin–orbit coupling it has no gap, as the valence and conduction bands overlap by at least 0.31 eV. Without it there is none, as they overlap by at least 0.27 eV. The two overlaps come from different k-points, so a change in them needn't all be the coupling's."]}, "run_times": {"relaxation_and_ground_state": ["The learned potential PET-OMat, first guess at the structure, which DFT may not use (14 atoms): 10 s on 4 vCPUs (AMD EPYC).", "r²SCAN single point, 7 runs (14 atoms): from 11 s (6×6×6 k-mesh, light settings) to 26 s (6×6×6 k-mesh, spin-polarised, light settings) on 4 vCPUs (Intel Xeon), summing to 2.1 min.", "r²SCAN single point, 2 runs (28 atoms, 108 k-points, spin-polarised, light settings): 18 to 23 s each on 16 vCPUs (AMD EPYC).", "r²SCAN relaxation (14 atoms, 5×5×5 k-mesh, 5 steps): 11 s on 4 vCPUs (Intel Xeon).", "r²SCAN single point with band energies, 2 runs (14 atoms, 6×6×6 k-mesh): 12 s (bands at 109 k-points) and 13 s (bands at 47 k-points) on 16 vCPUs.", "r²SCAN single point with band energies (14 atoms, 6×6×6 k-mesh, bands at 8 k-points): 10 s on 4 vCPUs (Intel Xeon).", "r²SCAN single point with density of states (14 atoms, 4×4×4 k-mesh, 8×8×8 k-mesh for the density of states): 13 s on 4 vCPUs (Intel Xeon).", "r²SCAN+SOC single point with density of states (14 atoms, 4×4×4 k-mesh, 8×8×8 k-mesh for the density of states): 15 s on 16 vCPUs (AMD EPYC).", "r²SCAN+SOC single point with band energies (14 atoms, 4×4×4 k-mesh, bands at 9 k-points): 9 s on 16 vCPUs (AMD EPYC).", "Together these used 36 vCPU-minutes."]}}